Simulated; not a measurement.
{"formula": "Sr2LaPt4Ga3", "space_group": "P-4m2", "property": "orbital make-up of the electronic states", "method": {"name": "r²SCAN, with Löwdin's projections of the states", "program": "our DFT code", "known_error": "In our tests on 61 crystals, our DFT code and VASP agreed within 0.05 eV on a centre and 1 point on a share nine times in ten, but another choice of orbitals often changes a share by 10 to 60% of itself, and typically moves a centre by 0.1 eV, or by 0.3 for an early metal's d and 0.7 for a metal's p."}, "notes": ["Our DFT code projects the states on free atoms' orbitals, made orthogonal by Löwdin's method, and our own script averages over energy, so counts and shares are approximate.", "A shell's centre is the mean energy of the middle 80% of its filled states, over all its element's atoms, and its marks are the means around their 10% and 90% points. Its count includes its share of the bonds, so a formally empty shell has one too.", "Energies are from the Fermi level, and states are counted down to −12 eV, or −17 for La 5d, Ga 4s and Ga 4p. A shell may have gaps between its marks, so its centre is a mean and needn't be a level. Weight in a distant band can pull a mark far out, and the centre too.", "Densities of states are of both spins, and are converged to about 5%, except beside narrow peaks and in dips. Those at the Fermi level are averaged over about 0.1 eV, so beside a steep edge they take in its tail.", "The rest of the states lies in shells that aren't named, such as most elements' outer s, or in no orbital, as between the atoms. Most metals' empty p shells aren't projected on, so their neighbours' counts and shares take in part of that weight.", "The empty d shell of Sr is projected on for the shares, and not for the counts.", "The d shells of Sr and La are wide enough to take in part of the neighbours' states, so their weight in the filled states and at the Fermi level can be too high.", "The f shell of La is empty in the free atom, so its count is mixed in from other states, and its weight in the filled states and at the Fermi level depends much on the projection.", "These states are calculated without spin–orbit coupling, which would split Pt 5d."], "values": {"filled_shells": {"La 5d": {"electrons_per_atom": 2.3, "centre_eV": -2.9, "lower_mark_eV": -5.8, "upper_mark_eV": -0.3}, "La 4f": {"electrons_per_atom": 0.2, "centre_eV": -2.58, "lower_mark_eV": -4.2, "upper_mark_eV": -0.3}, "Pt 5d": {"electrons_per_atom": 9.1, "centre_eV": -3.37, "lower_mark_eV": -4.7, "upper_mark_eV": -2.2}, "Ga 4s": {"electrons_per_atom": 1.3, "centre_eV": -6.6, "lower_mark_eV": -8.5, "upper_mark_eV": -1.6}, "Ga 4p": {"electrons_per_atom": 2.3, "centre_eV": -2.98, "lower_mark_eV": -5.4, "upper_mark_eV": -0.3}}, "states_at_the_fermi_level_per_eV_per_atom": 0.65, "mean_states_per_eV_per_atom_in_ranges_from_the_fermi_level": {"−1.5 to 0 eV": 0.38, "−0.3 to 0 eV": 0.57, "0 to 0.3 eV": 0.59, "0 to 1.5 eV": 0.54}, "shares_at_the_fermi_level_percent": {"Ga 4p": 30, "Pt 5d": 20, "La 5d": 16, "Sr 4d": 16, "Ga 4s": 2, "La 4f": 1, "the rest": 15}, "states_at_the_fermi_level_per_eV_per_atom_of_its_element": {"Sr 4d": 0.52, "La 5d": 1.05, "La 4f": 0.082, "Pt 5d": 0.32, "Ga 4s": 0.042, "Ga 4p": 0.65}}, "structure": {"cell": {"a": 4.476, "c": 11.047}, "sites": [["Sr", "2g", 0, 0.5, 0.2791], ["La", "1a", 0, 0, 0], ["Pt", "1c", 0.5, 0.5, 0.5], ["Pt", "1d", 0, 0, 0.5], ["Pt", "2g", 0, 0.5, 0.8403], ["Ga", "1b", 0.5, 0.5, 0], ["Ga", "2g", 0, 0.5, 0.6115]], "relaxed_in": "r²SCAN", "starting_structure": "a calculated one from the Alexandria database"}, "ground_state": {"method": "r²SCAN", "program": "our DFT code", "energy_above_hull_meV_per_atom": 97, "magnetic_order": "none"}, "notes_on_the_results": {"notes": ["Within 1.5 eV of the Fermi level the density of states, per eV and atom and averaged over about 0.1 eV, is highest (0.70) at +1.10 eV. Within 1.5 eV of the Fermi level it is lowest (0.16) at −1.05 eV."]}, "run_times": {"this_property": ["Our DFT code, r²SCAN single point with density of states, 2 runs (10 atoms, 256 k-points, 1,350-point k-mesh for the density of states): 57 to 69 s each on 16 vCPUs (Intel Xeon).", "Of these, the runs added for the analysis of the shells (methods run: r²SCAN) used 15 vCPU-minutes.", "Of these, the runs added for the analysis of the Fermi level (methods run: r²SCAN) used 18 vCPU-minutes.", "A calculation may also rest on runs that weren't added for it."]}}